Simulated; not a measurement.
{"formula": "TlUO2(HSeO3)(SeO3)", "space_group": "P2_1/c", "property": "band gap", "method": {"name": "HSE06, without phonons or spin–orbit coupling, but for the values that name the coupling", "program": "dft", "known_error": ""}, "notes": ["The change that spin–orbit coupling makes to the gap is from HSE06 made self-consistent with it.", "HSE06's band edges weren't searched for again with the coupling, so its gap with that may really be narrower.", "Coordinates of k are in the reciprocal axes of the conventional cell."], "caution": "The crystal's structure or ground state is in some doubt; see the notes after the results.", "values": {"band_gap_eV": 3.86, "gap_type": "direct", "valence_top_at": "zone-boundary point k = (0.5, 0, 0)", "conduction_bottom_at": "zone-boundary point k = (0.5, 0, 0)", "least_direct_gap_eV": 3.86, "band_gap_with_spin_orbit_eV": 3.63, "gap_type_with_spin_orbit": "indirect, but nearly direct", "least_direct_gap_with_spin_orbit_eV": 3.64}, "structure": {"cell": {"a": 8.458, "b": 10.281, "c": 12.395, "beta": 126.98}, "sites": [["Tl", "4e", 0.232, 0.0559, 0.453], ["U", "4e", 0.3098, 0.7106, 0.6849], ["H", "4e", 0.0866, 0.1502, 0.8278], ["Se", "4e", 0.2115, 0.1222, 0.0961], ["Se", "4e", 0.3069, 0.03, 0.8164], ["O", "4e", 0.0479, 0.1996, 0.9457], ["O", "4e", 0.1032, 0.1355, 0.756], ["O", "4e", 0.1763, 0.5974, 0.215], ["O", "4e", 0.2089, 0.5313, 0.5419], ["O", "4e", 0.3098, 0.6093, 0.8032], ["O", "4e", 0.3217, 0.6967, 0.0673], ["O", "4e", 0.3851, 0.1025, 0.7346], ["O", "4e", 0.4268, 0.1752, 0.1279]], "relaxed_in": "r²SCAN", "starting_structure": "a measured one from the Crystallography Open Database"}, "ground_state": {"method": "r²SCAN", "program": "dft", "energy_above_hull_meV_per_atom": 0, "band_gap_eV": 2.42, "band_gap_with_spin_orbit_eV": 2.17, "magnetic_order": "none"}, "notes_on_the_results": {"notes": ["A uranyl group also absorbs light from about 2.5 eV (Skrodzki et al., 2018, Sci. Rep. 8, 11629), by an excitation within the group, which a band gap leaves out.", "The remaining notes are on the crystal's structure and ground state.", "The ground state's band edges weren't searched for again with spin–orbit coupling, so its gap with that may be too wide."]}, "run_times": {"this_property": ["HSE06 single point with band energies, 2 runs (52 atoms): 3.0 min (4 k-points, bands at 1 k-point) and 10 min (12 k-points, bands at 7 k-points) on 32 vCPUs (AMD EPYC).", "HSE06+SOC single point with band energies (52 atoms, 4 k-points, bands at 1 k-point): 30 min on 32 vCPUs (Intel Xeon).", "Together these used 23 vCPU-hours."]}}